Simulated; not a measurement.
{"material": "GaN with compensating vacancies on 4.17% of the cation sites and compensating vacancies on 4.17% of the N sites, stress-free", "series": ["Wurtzites with 2 anion vacancies and 2 cation vacancies, in a cell of 48 formula units, stress-free: the host changes", "GaN with n anion vacancies and n cation vacancies, in a cell of 48 formula units, stress-free: the number n changes"], "method": "Plane-wave PAW DFT in our DFT code, with static nuclei, in a neutral periodic cell of 48 formula units, Ga46N46. Structures were searched with the learned potential PET-MAD, which also proposed the steps, and relaxed on r²SCAN+rVV10's forces at the k-point (¼, ¼, ¼). Values in r²SCAN, PBEsol and LDA are each relaxed again in that functional, on its own lattice, and HSE06's are single points on the r²SCAN+rVV10 structures. Energies, gaps and charges are taken on four k-points that include Γ, after a search for lower electronic states, which also tries spin in the main method, and in the others if the gap is narrow. A gap is between the last filled and the first empty level there, a defect's included. The smooth cutoff is centred at 570 eV, or 510 eV in HSE06. The cell's size and c/a are free, and it keeps its hexagonal shape. Coordinations are Hoppe's effective ones, with their weighted bond lengths. The dopants' and vacancies' sites aren't searched again in the reversed state, so it can differ in energy. Uniform reversal is a climbing elastic band on which the columns of atoms along c are held in step. The atoms are otherwise free. A barrier is its top over the starting state. That top wasn't tested for a second unstable direction, so a lower way may lie beside it. The polarisation is half the charge that a reversal moves along c, by Berry phases. Those phases, and the images' and the reversed state's energies, are at (¼, ¼, ¼). The steepest slope is the field along c at which the band's own path would run downhill throughout. Nothing is relaxed in a field, so it only estimates the intrinsic coercive field. Real films switch by nuclei and moving walls, at lower fields. The free path holds no atoms, and its barrier depends on the cell's size. It was searched with PET-MAD, on which its way between the saddles rests. The other methods have only the saddle that is highest in the main one.", "known_errors": ["The checks against measurements give mean differences, for r²SCAN+rVV10 unless another method is named. Our marks were set beforehand. A value's is in brackets, and changes between compositions or stresses have to be within 50% of their size, with 80% going the right way.", "The polarisation, against the remanent one of AlScN, AlBN, AlYN, AlGdN, GaScN and ZnMgO films: 7% off on 15 values (mark 10%); the changes are 37% off; 6 of 6 go the right way. This met our marks.", "The steepest slope of a uniform reversal's energy against its polarisation, in stress-free cells, against alloy films' coercive fields: 4.0 times as large on 9 values (mark 50%). This missed our marks. In clamped AlScN it's 6 times. Films switch by nuclei and moving walls.", "That slope's relative changes, against those of coercive fields: the changes are 39% off; 12 of 14 go the right way. This met our marks.", "Barriers have no measured values. Other dopants weren't checked, nor the effects of vacancies.", "VASP's r²SCAN+rVV10 differs by 1% on 6 barriers (of 228 meV per formula unit on average).", "In undoped crystals, on 24 barriers (of 409 meV per formula unit on average), the differences from the RPA are 3% for r²SCAN+rVV10, 4% for r²SCAN, 8% for PBEsol, 4% for LDA and 2% for HSE06.", "The free path is searched twice, the second time harder, and the lower sound one is kept. ", "Our DFT code warns that the Berry phases' mesh is coarse, but 2×2×4 k-points changed 7 polarisations by 0.2% at most.", "Another quasi-random arrangement of the dopants changed 12 uniform barriers by 4% on average, and 19 meV per formula unit at most."], "starting_state": {"r²SCAN+rVV10": {"a_A": 3.188, "c_A": 5.198, "c_over_a": 1.63, "mean_u": 0.3822, "least_and_most_buckling_of_a_column_A": [0.27, 0.7], "volume_per_cation_site_A3": 22.87, "by_element": {"Ga": {"coordination": 3.8, "bond_A": 1.934, "bader_charge_e": 1.66}, "N": {"coordination": 3.8, "bond_A": 1.934, "bader_charge_e": -1.66}}}, "gap_eV": {"r²SCAN+rVV10": 0.92, "HSE06": 1.77}}, "uniform_reversal": {"by the layered hexagonal structure": {"motion": "Each buckled layer flattens, and buckles the other way.", "barrier_meV_per_formula_unit": {"r²SCAN+rVV10": 369.4, "r²SCAN": 376.1, "PBEsol": 352.5, "LDA": 365.3, "HSE06": 373.5}, "polarisation_uC_per_cm2": {"r²SCAN+rVV10": 122.1, "r²SCAN": 121.2, "PBEsol": 121.4, "LDA": 124.0}, "steepest_slope_as_a_field_there_and_back_MV_per_cm": {"r²SCAN+rVV10": [39.1, 39.3], "r²SCAN": [39.4, 39.4], "PBEsol": [37.9, 37.9], "LDA": [39.3, 39.2]}, "reversed_state's_energy_meV_per_formula_unit": {"r²SCAN+rVV10": 0.1, "r²SCAN": 0.0, "PBEsol": 0.1, "LDA": 0.1}, "r²SCAN+rVV10": {"anions'_mean_travel_against_the_cations_A": 1.24, "effective_charge_of_an_anion_over_that_travel_e": -2.93, "images": {"charge_switched_uC_per_cm2": [0.0, 5.2, 13.5, 27.8, 50.9, 83.7, 122.1, 160.4, 193.1, 216.4, 230.6, 238.9, 244.1], "energy_meV_per_formula_unit": [0.0, 16.8, 63.8, 137.0, 232.5, 328.2, 369.8, 328.2, 232.9, 137.2, 64.1, 17.0, 0.1], "largest_force_left_eV_per_A": 0.07}}, "top": {"r²SCAN+rVV10": {"a_A": 3.31, "c_A": 4.689, "c_over_a": 1.417, "mean_u": 0.5, "least_and_most_buckling_of_a_column_A": [0.0, 0.0], "volume_per_cation_site_A3": 22.24, "by_element": {"Ga": {"coordination": 3.6, "bond_A": 1.94, "bader_charge_e": 1.69}, "N": {"coordination": 3.6, "bond_A": 1.94, "bader_charge_e": -1.69}}}, "gap_eV": {"r²SCAN+rVV10": 0.76, "HSE06": 1.55}}}}, "lowest_free_path_found": {"search": "PET-MAD relaxed 10 paths, towards 1 reversed state. The one that was kept, by its r²SCAN+rVV10 top, began as the route by the layered hexagonal structure, taken by single columns. It has 20 high summits in PET-MAD, of which r²SCAN+rVV10 refined 1.", "barrier_meV_per_formula_unit": {"r²SCAN+rVV10": 88.9, "r²SCAN": 83.2, "PBEsol": 82.4, "LDA": 88.6, "HSE06": 79.3}, "r²SCAN+rVV10": {"barrier_eV_per_cell": 4.27, "barrier_over_the_lowest_uniform_one": 0.24, "columns_at_the_top": {"under a fifth of the way": 9, "on their way": 2, "over four fifths of the way": 13}}, "top": {"r²SCAN+rVV10": {"a_A": 3.2, "c_A": 5.285, "c_over_a": 1.652, "mean_u": 0.5207, "least_and_most_buckling_of_a_column_A": [-0.74, 0.73], "volume_per_cation_site_A3": 23.44, "by_element": {"Ga": {"coordination": 3.8, "bond_A": 1.93, "bader_charge_e": 1.66}, "N": {"coordination": 3.8, "bond_A": 1.93, "bader_charge_e": -1.66}}}, "gap_eV": {"r²SCAN+rVV10": 1.1, "HSE06": 1.94}}}, "changes": {"from": "GaN, stress-free", "the barrier to uniform reversal by the layered hexagonal structure, in meV per formula unit": {"r²SCAN+rVV10": -120.8, "r²SCAN": -119.3, "PBEsol": -115.6, "LDA": -121.7, "HSE06": -116.2, "methods_agree_on_the_sign": "yes"}, "the barrier on the lowest free path found, in meV per formula unit": {"r²SCAN+rVV10": -37.3, "r²SCAN": -36.8, "PBEsol": -36.1, "LDA": -38.0, "HSE06": -37.1, "methods_agree_on_the_sign": "yes"}, "the polarisation that reverses by the layered hexagonal structure, in μC/cm²": {"r²SCAN+rVV10": -12.1, "r²SCAN": -12.3, "PBEsol": -12.3, "LDA": -12.6, "methods_agree_on_the_sign": "yes"}}, "r²SCAN+rVV10_structure_at_the_top_by_the_layered_hexagonal_structure": {"cell_A": [[9.93, 0.0, 0.0], [0.0, 11.466, 0.0], [0.0, 0.0, 9.377]], "fractional_positions": {"Ga": "0.0049 0.0046 0.9735; 0.1697 0.2563 0.9615; 0.0037 0.1767 0.2203; 0.1727 0.4154 0.2203; 0.0050 0.0045 0.4668; 0.1698 0.2563 0.4790; 0.0019 0.1712 0.7202; 0.1742 0.4249 0.7202; 0.0018 0.5011 0.9752; 0.1785 0.7531 0.0029; 0.0200 0.6588 0.2202; 0.1662 0.9257 0.2201; 0.0018 0.5011 0.4651; 0.1785 0.7531 0.4374; 0.0090 0.6697 0.7202; 0.1687 0.9148 0.7203; 0.3339 0.0048 0.9742; 0.5027 0.2580 0.9631; 0.3343 0.1755 0.2203; 0.5026 0.4160 0.2201; 0.3339 0.0047 0.4662; 0.5028 0.2581 0.4774; 0.3371 0.1712 0.7201; 0.5020 0.4263 0.7203; 0.3376 0.5104 0.0015; 0.5013 0.7496 0.9512; 0.4976 0.9383 0.2202; 0.3377 0.5104 0.4388; 0.5014 0.7496 0.4891; 0.3280 0.6658 0.7202; 0.5031 0.9216 0.7201; 0.6683 0.0034 0.9850; 0.8353 0.2559 0.9613; 0.6696 0.1797 0.2202; 0.8362 0.4171 0.2201; 0.6683 0.0034 0.4553; 0.8352 0.2559 0.4791; 0.6689 0.1707 0.7202; 0.8308 0.4253 0.7202; 0.6684 0.5104 0.0035; 0.8344 0.7502 0.9547; 0.8388 0.9399 0.2202; 0.6684 0.5104 0.4367; 0.8345 0.7503 0.4858; 0.6679 0.6641 0.7201; 0.8362 0.9213 0.7202", "N": "0.0066 0.0132 0.2200; 0.1688 0.2520 0.2206; 0.0020 0.1704 0.4773; 0.1704 0.4226 0.4731; 0.9988 0.0017 0.7204; 0.1690 0.2546 0.7199; 0.0021 0.1705 0.9632; 0.1703 0.4225 0.9674; 0.0055 0.4948 0.2203; 0.1664 0.7633 0.2202; 0.9972 0.6719 0.4383; 0.1694 0.9201 0.4749; 0.0016 0.5073 0.7201; 0.1642 0.7524 0.7202; 0.9971 0.6720 0.0020; 0.1694 0.9201 0.9654; 0.3281 0.0110 0.2202; 0.5017 0.2492 0.2203; 0.3368 0.1706 0.4771; 0.5034 0.4231 0.4636; 0.3395 0.0012 0.7202; 0.5032 0.2561 0.7202; 0.3367 0.1707 0.9634; 0.5034 0.4230 0.9768; 0.3356 0.4964 0.2201; 0.3363 0.6719 0.4888; 0.5014 0.9133 0.4352; 0.3377 0.5024 0.7203; 0.5025 0.7590 0.7200; 0.3363 0.6718 0.9513; 0.5014 0.9133 0.0051; 0.6688 0.0143 0.2201; 0.8374 0.2521 0.2203; 0.6689 0.1683 0.4794; 0.8340 0.4217 0.4707; 0.6701 0.9992 0.7202; 0.8357 0.2559 0.7201; 0.6690 0.1683 0.9611; 0.8340 0.4218 0.9696; 0.6712 0.4968 0.2201; 0.6692 0.6733 0.4850; 0.8366 0.9138 0.4373; 0.6674 0.5027 0.7202; 0.8412 0.7556 0.7201; 0.6691 0.6733 0.9552; 0.8365 0.9138 0.0031"}}, "run_times": ["one route's r²SCAN+rVV10 relaxations and elastic bands in our DFT code, with starts and steps from PET-MAD (92 atoms): 579 s on 8 vCPUs (Intel Xeon).", "a search for paths with PET-MAD, and its r²SCAN+rVV10 saddles in our DFT code, 2 runs (92 atoms): 2,968 to 5,808 s each on 16 vCPUs (Intel Xeon).", "r²SCAN+rVV10 single points in our DFT code, with a search for lower electronic states and Bader charges (92 atoms): 1,246 s on 8 vCPUs (Intel Xeon).", "the phases, bands and saddle relaxed again in r²SCAN, in our DFT code, with steps from PET-MAD (92 atoms): 2,768 s on 8 vCPUs (Intel Xeon).", "r²SCAN single points in our DFT code, with a search for lower electronic states (92 atoms): 208 s on 8 vCPUs (AMD EPYC).", "the phases, bands and saddle relaxed again in PBEsol, in our DFT code, with steps from PET-MAD (92 atoms): 1,391 s on 8 vCPUs (Intel Xeon).", "PBEsol single points in our DFT code, with a search for lower electronic states (92 atoms): 726 s on 8 vCPUs (Intel Xeon).", "the phases, bands and saddle relaxed again in LDA, in our DFT code, with steps from PET-MAD (92 atoms): 464 s on 8 vCPUs (Intel Xeon).", "LDA single points in our DFT code, with a search for lower electronic states (92 atoms): 577 s on 8 vCPUs (Intel Xeon).", "HSE06 single points in our DFT code, with a search for lower electronic states (92 atoms): 115 s on one H100.", "r²SCAN+rVV10 single points in our DFT code, with a search for lower electronic states and Berry phases (92 atoms): 246 s on 8 vCPUs (Intel Xeon).", "r²SCAN single points in our DFT code, with a search for lower electronic states and Berry phases (92 atoms): 366 s on 8 vCPUs (Intel Xeon).", "PBEsol single points in our DFT code, with a search for lower electronic states and Berry phases (92 atoms): 467 s on 8 vCPUs (Intel Xeon).", "LDA single points in our DFT code, with a search for lower electronic states and Berry phases (92 atoms): 247 s on 8 vCPUs (Intel Xeon)."]}